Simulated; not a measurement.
{"formula": "CoIr", "space_group": "Pmma", "property": "magnetic ground state among collinear orders", "method": {"name": "r²SCAN", "program": "dft", "known_error": "On metals of V to Ni other than oxides and halides in our tests, it told rightly whether a magnet has a net moment or is an antiferromagnet in 82 of 96, made strong magnets' net moments 14% too large on average, and gave moments to 13 of 22 that have no magnetic order. Its competing phases and elements may have used any of our builds. Put on one zero, their energies agreed within 0.13 meV per atom in nine of ten, but about one magnetic run in fifty ended in another state."}, "notes": ["The moments are spins alone, and a site's is that within a sphere whose radius is about 0.4 of its atom's shortest bond.", "The values with spin–orbit coupling rest on a further run, with no atom moved and the spins started along c. All the others leave it out.", "r²SCAN puts the magnetic metals Cr, Fe and Co too low in energy beside many of their compounds, so one that has been made can seem unstable, most of all where that element is among its competing phases.", "Plain r²SCAN's moments in the antiferromagnetic metals that we tested were about right where the measured ones are large, but 1 to 2 μB too high where those are about 2 μB or less. Plain r²SCAN also gives moments, small or large, to many metals that have no magnetic order."], "caution": "Some of these results are doubtful; see the notes after them.", "values": {"magnetic_order": "antiferromagnetic", "kind_of_order_is_decided_in_this_method": true, "net_moment_μB_per_formula_unit": 0.0, "site_moments_μB": {"Co": [2.0, -2.0], "Ir": [0.4, -0.4]}, "with_spin_orbit": {"sizes_of_spin_moments_μB": {"Co": 1.97, "Ir": 0.37}}, "without_it_on_the_same_k_points": {"sizes_of_spin_moments_μB": {"Co": 2.0, "Ir": 0.39}}, "list_of_orders": [{"order": "the ground state's order (spins opposed in none of the Co–Co pairs at 2.56 Å, none at 2.68 Å, all at 3.69 Å, none at 3.71 Å and all at 4.53 Å)", "energy_meV_per_magnetic_atom": -16.8}, {"order": "parallel spins", "energy_meV_per_magnetic_atom": 0}, {"order": "spins opposed in half of the Co–Co pairs at 2.56 Å, none at 2.68 Å, half at 3.69 Å, half at 3.71 Å and all at 4.53 Å", "energy_meV_per_magnetic_atom": 78}, {"order": "spins opposed in half of the Co–Co pairs at 2.56 Å, none at 2.68 Å, half at 3.69 Å, half at 3.71 Å and none at 4.53 Å", "energy_meV_per_magnetic_atom": 93}, {"order": "spins opposed in all of the Co–Co pairs at 2.56 Å, none at 2.68 Å, none at 3.69 Å, all at 3.71 Å and all at 4.53 Å", "energy_meV_per_magnetic_atom": 100}]}, "structure": {"cell": {"a": 4.177, "b": 2.696, "c": 4.488}, "sites": [["Co", "2e", 0.25, 0, 0.1616], ["Ir", "2f", 0.25, 0.5, 0.6789]], "relaxed_in": "r²SCAN", "starting_structure": "a calculated one from the Open Quantum Materials Database"}, "ground_state": {"method": "r²SCAN", "program": "dft", "energy_above_hull_meV_per_atom": 39}, "notes_on_the_results": {"notes": ["By their coarse meshes of k-points, the list's energies can be several meV off.", "Another structure of this formula, one from the Materials Project in space group P-6m2, lies 28 meV per atom below the crystal.", "Spins are parallel out to 2.70 Å, and opposed in all of the Co–Co pairs at 3.69 Å and in none at 3.71 Å. The spins form (001) layers 1.4 to 3.0 Å apart, two up and two down.", "This is the lowest state found from 14 collinear starts. The list's distances and energies, per Co, are from rougher runs with fewer k-points, on the structure relaxed from parallel spins. With the two compared states relaxed and with the full k-points, this state lies 21 meV per Co below parallel spins. The list leaves out further states, from +115 up."]}}